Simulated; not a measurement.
{"series": "Ions by the loss of H from GeHₙ(NH2), in the gas", "what_changes": "the number of H ligands, n", "about": "These values are gathered from the members' own records, and the series may have further members that aren't given here. A pair of members is compared in the methods that have both. The methods disagree on it if two put it in opposite orders, each by more than any stated margin, and it's otherwise too close to tell if one is within that margin. Signs are counted likewise. A percentage is null where the mean size is within the margin. Agreement between methods doesn't show that they're right.", "quantities": [{"quantity": "the threshold at 0 K of dissociative attachment, with the electron on what is lost, in eV", "methods_and_checks": ["A threshold is the least energy that an electron has to bring for the parts at rest, with no barrier or resonance calculated, and a negative one means that the step gives out energy. Single points in PySCF, in a triple-zeta basis with diffuse functions (quadruple zeta for CCSD(T)), on ωB97X-D3(BJ) structures, with a shared spin–orbit shift and, unless the value is vertical, zero-point energy. A member may never have been made. Each ion has the lowest form that any start reached. Other isomers weren't searched for, and may lie lower. Thresholds of attachment aren't checked against measurements."], "members": [{"member": "e⁻ + GeH(NH2) → Ge(NH2) + H⁻", "ωB97M-V": 2.16, "PBE0-D3(BJ)": 2.24, "r²SCAN-D4": 2.18, "B2GP-PLYP-D3(BJ)": 2.34, "CCSD(T)": 2.23}, {"member": "e⁻ + GeH2(NH2) → GeH(NH2) + H⁻", "ωB97M-V": 0.88, "PBE0-D3(BJ)": 1.14, "r²SCAN-D4": 1.15, "B2GP-PLYP-D3(BJ)": 1.14, "CCSD(T)": 0.96}, {"member": "e⁻ + GeH3(NH2) → GeH2(NH2) + H⁻", "ωB97M-V": 2.64, "PBE0-D3(BJ)": 2.7, "r²SCAN-D4": 2.6, "B2GP-PLYP-D3(BJ)": 2.86, "CCSD(T)": 2.76}], "agreement": {"margin": 0.05, "all methods": {"on_each_member's_sign": {"agree": 3, "disagree": 0}, "on_each_pair's_order": {"agree": 3, "disagree": 0}}, "PBE0-D3(BJ) against ωB97M-V": {"on_each_member's_sign": {"agree": 3, "disagree": 0}, "on_each_pair's_order": {"agree": 3, "disagree": 0}, "mean_difference": 0.133, "mean_absolute_difference_as_percent_of_the_mean_size": 7.0, "mean_absolute_difference_in_changes_between_members_as_percent_of_their_mean_size": 11.4}, "r²SCAN-D4 against ωB97M-V": {"on_each_member's_sign": {"agree": 3, "disagree": 0}, "on_each_pair's_order": {"agree": 3, "disagree": 0}, "mean_difference": 0.0833, "mean_absolute_difference_as_percent_of_the_mean_size": 5.8, "mean_absolute_difference_in_changes_between_members_as_percent_of_their_mean_size": 17.6}, "B2GP-PLYP-D3(BJ) against ωB97M-V": {"on_each_member's_sign": {"agree": 3, "disagree": 0}, "on_each_pair's_order": {"agree": 3, "disagree": 0}, "mean_difference": 0.22, "mean_absolute_difference_as_percent_of_the_mean_size": 11.6, "mean_absolute_difference_in_changes_between_members_as_percent_of_their_mean_size": 4.5}, "CCSD(T) against ωB97M-V": {"on_each_member's_sign": {"agree": 3, "disagree": 0}, "on_each_pair's_order": {"agree": 3, "disagree": 0}, "mean_difference": 0.09, "mean_absolute_difference_as_percent_of_the_mean_size": 4.8, "mean_absolute_difference_in_changes_between_members_as_percent_of_their_mean_size": 2.8}}}, {"quantity": "the threshold at 0 K of dissociative ionisation, in eV", "methods_and_checks": ["A threshold is the least energy that an electron has to bring for the parts at rest, with no barrier or resonance calculated, and a negative one means that the step gives out energy. Single points in PySCF, in a triple-zeta basis with diffuse functions (quadruple zeta for CCSD(T)), on ωB97X-D3(BJ) structures, with a shared spin–orbit shift and, unless the value is vertical, zero-point energy. A member may never have been made. Each ion has the lowest form that any start reached. Other isomers weren't searched for, and may lie lower. The check that follows covers only the members that are marked as within it. On 16 measured thresholds of dissociative ionisation (of halomethanes, three hydrides and three carbonyls), ωB97M-V is off by a mean of 0.25 eV (2.1%), which passes the limit of 3% that was set beforehand, as do its trends."], "members": [{"member": "e⁻ + GeH(NH2) → Ge(NH2)⁺ + H + 2 e⁻", "ωB97M-V": 9.68, "PBE0-D3(BJ)": 9.71, "r²SCAN-D4": 9.83, "B2GP-PLYP-D3(BJ)": 9.66, "CCSD(T)": 9.79}, {"member": "e⁻ + GeH2(NH2) → GeH(NH2)⁺ + H + 2 e⁻", "ωB97M-V": 10.35, "PBE0-D3(BJ)": 10.35, "r²SCAN-D4": 10.44, "B2GP-PLYP-D3(BJ)": 10.3, "CCSD(T)": 10.44}, {"member": "e⁻ + GeH3(NH2) → GeH2(NH2)⁺ + H + 2 e⁻", "ωB97M-V": 10.21, "PBE0-D3(BJ)": 10.17, "r²SCAN-D4": 10.25, "B2GP-PLYP-D3(BJ)": 10.15, "CCSD(T)": 10.28}], "agreement": {"margin": 0.05, "all methods": {"on_each_member's_sign": {"agree": 3, "disagree": 0}, "on_each_pair's_order": {"agree": 3, "disagree": 0}}, "PBE0-D3(BJ) against ωB97M-V": {"on_each_member's_sign": {"agree": 3, "disagree": 0}, "on_each_pair's_order": {"agree": 3, "disagree": 0}, "mean_difference": -0.00333, "mean_absolute_difference_as_percent_of_the_mean_size": 0.2, "mean_absolute_difference_in_changes_between_members_as_percent_of_their_mean_size": 10.4}, "r²SCAN-D4 against ωB97M-V": {"on_each_member's_sign": {"agree": 3, "disagree": 0}, "on_each_pair's_order": {"agree": 3, "disagree": 0}, "mean_difference": 0.0933, "mean_absolute_difference_as_percent_of_the_mean_size": 0.9, "mean_absolute_difference_in_changes_between_members_as_percent_of_their_mean_size": 16.4}, "B2GP-PLYP-D3(BJ) against ωB97M-V": {"on_each_member's_sign": {"agree": 3, "disagree": 0}, "on_each_pair's_order": {"agree": 3, "disagree": 0}, "mean_difference": -0.0433, "mean_absolute_difference_as_percent_of_the_mean_size": 0.4, "mean_absolute_difference_in_changes_between_members_as_percent_of_their_mean_size": 6.0}, "CCSD(T) against ωB97M-V": {"on_each_member's_sign": {"agree": 3, "disagree": 0}, "on_each_pair's_order": {"agree": 3, "disagree": 0}, "mean_difference": 0.09, "mean_absolute_difference_as_percent_of_the_mean_size": 0.9, "mean_absolute_difference_in_changes_between_members_as_percent_of_their_mean_size": 6.0}}}, {"quantity": "the threshold at 0 K of dissociative attachment, with the electron on what remains, in eV", "methods_and_checks": ["A threshold is the least energy that an electron has to bring for the parts at rest, with no barrier or resonance calculated, and a negative one means that the step gives out energy. Single points in PySCF, in a triple-zeta basis with diffuse functions (quadruple zeta for CCSD(T)), on ωB97X-D3(BJ) structures, with a shared spin–orbit shift and, unless the value is vertical, zero-point energy. A member may never have been made. Each ion has the lowest form that any start reached. Other isomers weren't searched for, and may lie lower. Thresholds of attachment aren't checked against measurements."], "members": [{"member": "e⁻ + GeH(NH2) → Ge(NH2)⁻ + H", "ωB97M-V": 2.76, "PBE0-D3(BJ)": 2.54, "r²SCAN-D4": 2.51, "B2GP-PLYP-D3(BJ)": 2.69, "CCSD(T)": 2.72}, {"member": "e⁻ + GeH2(NH2) → GeH(NH2)⁻ + H", "ωB97M-V": 1.54, "PBE0-D3(BJ)": 1.5, "r²SCAN-D4": 1.54, "B2GP-PLYP-D3(BJ)": 1.55, "CCSD(T)": 1.54}, {"member": "e⁻ + GeH3(NH2) → GeH2(NH2)⁻ + H", "ωB97M-V": 2.0, "PBE0-D3(BJ)": 1.98, "r²SCAN-D4": 1.98, "B2GP-PLYP-D3(BJ)": 2.06, "CCSD(T)": 2.07}], "agreement": {"margin": 0.05, "all methods": {"on_each_member's_sign": {"agree": 3, "disagree": 0}, "on_each_pair's_order": {"agree": 3, "disagree": 0}}, "PBE0-D3(BJ) against ωB97M-V": {"on_each_member's_sign": {"agree": 3, "disagree": 0}, "on_each_pair's_order": {"agree": 3, "disagree": 0}, "mean_difference": -0.0933, "mean_absolute_difference_as_percent_of_the_mean_size": 4.4, "mean_absolute_difference_in_changes_between_members_as_percent_of_their_mean_size": 16.4}, "r²SCAN-D4 against ωB97M-V": {"on_each_member's_sign": {"agree": 3, "disagree": 0}, "on_each_pair's_order": {"agree": 3, "disagree": 0}, "mean_difference": -0.09, "mean_absolute_difference_as_percent_of_the_mean_size": 4.3, "mean_absolute_difference_in_changes_between_members_as_percent_of_their_mean_size": 20.5}, "B2GP-PLYP-D3(BJ) against ωB97M-V": {"on_each_member's_sign": {"agree": 3, "disagree": 0}, "on_each_pair's_order": {"agree": 3, "disagree": 0}, "mean_difference": 0.0, "mean_absolute_difference_as_percent_of_the_mean_size": 2.2, "mean_absolute_difference_in_changes_between_members_as_percent_of_their_mean_size": 10.7}, "CCSD(T) against ωB97M-V": {"on_each_member's_sign": {"agree": 3, "disagree": 0}, "on_each_pair's_order": {"agree": 3, "disagree": 0}, "mean_difference": 0.01, "mean_absolute_difference_as_percent_of_the_mean_size": 1.7, "mean_absolute_difference_in_changes_between_members_as_percent_of_their_mean_size": 9.0}}}]}